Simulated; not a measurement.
{"formula": "Ba8Rh2Pt", "space_group": "C2/m", "property": "orbital make-up of the electronic states", "method": {"name": "r²SCAN+rVV10, with Löwdin's projections of the states", "program": "our DFT code", "known_error": "In our tests on 61 crystals, our DFT code and VASP agreed within 0.05 eV on a centre and 1 point on a share nine times in ten, but another choice of orbitals often changes a share by 10 to 60% of itself, and typically moves a centre by 0.1 eV, or by 0.3 for an early metal's d and 0.7 for a metal's p."}, "notes": ["Our DFT code projects the states on free atoms' orbitals, made orthogonal by Löwdin's method, and our own script averages over energy, so counts and shares are approximate.", "A shell's centre is the mean energy of the middle 80% of its filled states, over all its element's atoms, and its marks are the means around their 10% and 90% points. Its count includes its share of the bonds, so a formally empty shell has one too.", "Energies are from the Fermi level, and states are counted down to −12 eV, or −17 for Ba 5p. A shell may have gaps between its marks, so its centre is a mean and needn't be a level. Weight in a distant band can pull a mark far out, and the centre too.", "Densities of states are of both spins, and are converged to about 5%, except beside narrow peaks and in dips. Those at the Fermi level are averaged over about 0.1 eV, so beside a steep edge they take in its tail.", "The rest of the states lies in shells that aren't named, such as most elements' outer s, or in no orbital, as between the atoms. Most metals' empty p shells aren't projected on, so their neighbours' counts and shares take in part of that weight.", "The empty d shell of Ba is projected on for the shares, and not for the counts.", "The d shell of Ba is wide enough to take in part of the neighbours' states, so its weight at the Fermi level can be too high.", "These states are calculated without spin–orbit coupling, which would split Ba 5p and Pt 5d."], "structure": {"cell": {"a": 14.749, "b": 9.037, "c": 7.65, "beta": 90.92}, "sites": [["Ba", "4i", 0.1347, 0, 0.3019], ["Ba", "4i", 0.3832, 0, 0.7002], ["Ba", "8j", 0.1343, 0.2339, 0.8351], ["Rh", "4i", 0.2734, 0, 0.9766], ["Pt", "2a", 0, 0, 0]], "relaxed_in": "r²SCAN+rVV10", "starting_structure": "a calculated one from the Alexandria database"}, "values": {"filled_shells": {"Ba 5p": {"electrons_per_atom": 6.0, "centre_eV": -14.08, "lower_mark_eV": -14.5, "upper_mark_eV": -13.7}, "Rh 4d": {"electrons_per_atom": 9.1, "centre_eV": -1.84, "lower_mark_eV": -2.1, "upper_mark_eV": -1.5}, "Pt 5d": {"electrons_per_atom": 9.5, "centre_eV": -2.87, "lower_mark_eV": -3.0, "upper_mark_eV": -2.6}}, "states_at_the_fermi_level_per_eV_per_atom": 0.68, "mean_states_per_eV_per_atom_in_ranges_from_the_fermi_level": {"−1.5 to 0 eV": 0.7, "−0.3 to 0 eV": 0.74, "0 to 0.3 eV": 0.61, "0 to 1.5 eV": 1.11}, "shares_at_the_fermi_level_percent": {"Ba 5d": 68, "Rh 4d": 4, "Pt 5d": 1, "the rest": 27}, "states_at_the_fermi_level_per_eV_per_atom_of_its_element": {"Ba 5d": 0.63, "Rh 4d": 0.15, "Pt 5d": 0.095}}, "ground_state": {"method": "r²SCAN+rVV10", "program": "our DFT code", "energy_above_hull_meV_per_atom": 40, "magnetic_order": "none"}, "notes_on_the_results": {"notes": ["Within 1.5 eV of the Fermi level the density of states, per eV and atom and averaged over about 0.1 eV, is highest (2.12) at the upper end of that range. Within 1.5 eV of the Fermi level it is lowest (0.33) at −1.00 eV."]}, "run_times": {"this_property": ["Our DFT code, r²SCAN+rVV10 single point with density of states, 2 runs (11 atoms, 5×5×5 k-mesh, 9×9×9 k-mesh for the density of states): 63 to 80 s each on 16 vCPUs (AMD EPYC).", "Of these, the runs added for the analysis of the shells (methods run: r²SCAN+rVV10) used 21 vCPU-minutes.", "Of these, the runs added for the analysis of the Fermi level (methods run: r²SCAN+rVV10) used 17 vCPU-minutes.", "A calculation may also rest on runs that weren't added for it."]}}